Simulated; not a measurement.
{"formula": "CuF2", "space_group": "P2_1/c", "property": "relaxed structure and ground state", "method": {"name": "PBE0", "program": "dft", "in_general": "The crystal is relaxed with density functional theory in a plane-wave PAW code, using PBE0, a hybrid functional with a quarter of exact exchange, with spin. DFT starts from a learned potential's guess (PET-MAD or PET-OMat) where that lies near the starting structure, and from the starting structure too where the guess goes far. A few collinear magnetic orders are tried wherever a moment survives, and the relaxation keeps the starting symmetry unless such an order lowers it. All this is at 0 K, for perfectly ordered crystals, without zero-point energy, spin–orbit coupling, a Hubbard U or long-range dispersion forces. Here r²SCAN relaxes each crystal first and searches its magnetic orders. PBE0 then relaxes it again on a coarser k-mesh, and its energy is corrected to the usual mesh by the change that r²SCAN shows between the two. In HSE06, where we tested it, that leaves an error of about 2 meV per atom in an insulator, and up to 20 in a metal. Where both functionals give a crystal no moments and a gap of over 0.15 eV, and r²SCAN shows that the coarser mesh displaces its structure, that is corrected in the same way."}, "values": {"volume_Å3_per_atom": 11.79, "density_g_per_cm3": 4.77, "formation_energy_eV_per_atom": -1.866, "band_gap_eV": 5.55, "least_direct_gap_eV": 5.71, "magnetic_order": "antiferromagnetic", "net_spin_moment_μB_per_formula_unit": 0.0, "largest_atomic_spin_moment_μB": 0.82}, "structure": {"cell": {"a": 3.366, "b": 4.568, "c": 5.334, "beta": 120.44}, "sites": [["Cu", "2a", 0, 0, 0], ["F", "4e", 0.2446, 0.2021, 0.7922]], "relaxed_in": "PBE0", "starting_structure": "a measured one from the Crystallography Open Database", "before_relaxation": {"space_group": "P2_1/c", "cell": {"a": 3.309, "b": 4.569, "c": 5.362, "beta": 121.11}, "sites": [["Cu", "2a", 0, 0, 0], ["F", "4e", 0.2558, 0.2032, 0.7951]]}}, "measured": ["Measured at an unlisted temperature: a = 3.309 Å, b = 4.569 Å, c = 5.362 Å and β = 121.11° (Fischer et al., Journal of Physics and Chemistry of Solids 35, 1683, 1974; COD 1533167). The relaxed volume is 1.9% larger. In the measured cell, the relaxed fractional coordinates put every atom within 0.04 Å of its measured place."], "notes_on_the_results": {"notes": ["Relaxed CuF₂: space group P2_1/c, 6 atoms in the primitive cell, 11.79 Å³ per atom, 4.77 g/cm³", "Neighbours: Cu has 6 F (2 at 1.91, 2 at 1.92 and 2 at 2.39 Å) [CuF₆ octahedron, uneven bonds, angles 78 to 102°]. F has 3 Cu (1 at 1.91, 1 at 1.92 and 1 at 2.39 Å, the nearest two 133° apart). The shortest Cu–Cu distance is 3.37 Å.", "The strongest bonds, judged by their lengths, form a three-dimensional network, which would be layers without the Cu–F bonds of 2.39 Å or more.", "Formation energy: −1.866 eV per atom, from fcc Cu (space group Fm-3m) and F₂ molecules.", "Magnetism: antiferromagnetic, with no net moment. Spins are opposed in all of the Cu–Cu pairs at 3.37 Å and in all at 3.51 Å. The spins form alternating (1 0 −2) layers, 2.5 Å apart. The moments within atomic spheres, whose radii are about 0.4 of each atom's shortest bond and so grow with it, are Cu ±0.82 μB. r²SCAN searched the magnetic orders from 11 collinear starts, and its best with opposed spins was then relaxed in PBE0, as were parallel spins. In PBE0 it lies 17.9 meV per Cu below them. In r²SCAN itself, the best order with opposed spins lies 27 meV per Cu below parallel spins.", "r²SCAN had relaxed the crystal to 11.48 Å³ per atom.", "Band gap (PBE0): 5.55 eV, indirect. The least direct gap is 5.71 eV. That is in the zone of the magnetic cell, which is twice as large as the crystal's primitive cell and folds its bands. On this structure r²SCAN's gap is 1.42 eV, and its least direct gap is 1.60 eV."]}, "run_times": {"this_calculation": ["r²SCAN single point, 20 runs: from 5 s (6 atoms, 160 k-points, light settings) to 19 s (12 atoms, 80 k-points, spin-polarised, light settings) on 4 vCPUs, summing to 3.5 min.", "r²SCAN single point, 2 runs (12 atoms, spin-polarised): 5 s (96 k-points, light settings) and 6 s (294 k-points) on 16 vCPUs.", "r²SCAN relaxation, 4 runs (spin-polarised): from 7 s (12 atoms, 294 k-points, 2 steps) to 13 s (12 atoms, 72 k-points, 5 steps) on 16 vCPUs (Intel Xeon), summing to 42 s.", "PBE0 single point, 2 runs (spin-polarised): 17 s (6 atoms, 96 k-points) and 19 s (12 atoms, 48 k-points) on 16 vCPUs (AMD EPYC).", "PBEsol+U single point, 4 runs (spin-polarised): from 3 s (6 atoms, 40 k-points) to 5 s (12 atoms, 24 k-points) on 4 vCPUs (AMD EPYC), summing to 16 s.", "PBEsol+U search for the lowest filling of the orbitals, 2 runs (spin-polarised, light settings): 8 s (12 atoms, 24 k-points) and 9 s (6 atoms, 40 k-points) on 4 vCPUs (AMD EPYC).", "PBE0 single point, 2 runs (spin-polarised): 59 s (6 atoms, 96 k-points) and 1.7 min (12 atoms, 48 k-points) on 16 vCPUs (AMD EPYC).", "PBE0 relaxation, 2 runs (spin-polarised): 31 s (6 atoms, 96 k-points, 6 steps) and 89 s (12 atoms, 48 k-points, 9 steps) on 16 vCPUs (AMD EPYC).", "r²SCAN single point with band energies, 3 runs (12 atoms, 294 k-points, spin-polarised): from 16 s (bands at 134 k-points) to 25 s (bands at 15 k-points) on 16 vCPUs (Intel Xeon), summing to 63 s.", "PBE0 single point with band energies (12 atoms, 48 k-points, bands at 2 k-points, spin-polarised): 47 s on 16 vCPUs (Intel Xeon).", "Together these used 2.4 vCPU-hours."]}}